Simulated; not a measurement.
{"formula": "Pd6PtSi", "space_group": "R-3", "property": "Bader charges", "method": {"name": "r²SCAN, with Bader's analysis of the density", "program": "our DFT code", "known_error": "In our tests on over 100 crystals, our DFT code's and VASP's mean charges of an element differed by 0.01 e in the median, and by about 0.3 e at most, in perchlorates, where our DFT code's match a calculation with all the electrons."}, "notes": ["A Bader charge is not an oxidation state: in a salt it's usually smaller, and in an alloy it also counts how the atoms share the space.", "Our own script averages the atoms' charges, and gives any maximum of the density on a bond between two like atoms of a non-metal or metalloid to those atoms.", "Electrons between the atoms, as in an electride, count as an atom's unless the density has a maximum there.", "The values leave out spin–orbit coupling."], "values": {"mean_charges_e": {"Pd": -0.24, "Pt": -0.3, "Si": 1.72}, "mean_basin_volumes_Å3": {"Pd": 16.0, "Pt": 18.1, "Si": 7.4}}, "structure": {"cell": {"a": 7.397, "c": 7.704}, "sites": [["Pd", "18f", 0.0386, 0.2467, 0.6989], ["Pt", "3a", 0, 0, 0], ["Si", "3b", 0, 0, 0.5]], "relaxed_in": "r²SCAN", "starting_structure": "a calculated one from the Alexandria database"}, "ground_state": {"method": "r²SCAN", "program": "our DFT code", "energy_above_hull_meV_per_atom": 81, "magnetic_order": "none"}, "run_times": {"this_property": ["Our DFT code, r²SCAN single point with Bader charges (8 atoms, 896 k-points): 75 s on 4 vCPUs (Intel Xeon)."]}}